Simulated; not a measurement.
{"formula": "CsSnI3", "space_group": "Pm-3m", "property": "refractive index and optical absorption", "method": {"name": "r²SCAN with spin–orbit coupling, by independent particles, without excitons, local fields or phonons", "program": "dft"}, "notes": ["Optical spectrum by independent particles, in the DFT code with r²SCAN and spin–orbit coupling, on the structure that r²SCAN+rVV10 relaxed, without excitons, local fields or phonons. Each transition is smeared by 0.1 eV, which limits how well an onset is placed.", "The remaining notes are on the crystal's structure and ground state.", "A real form can lie above another if it is made at high pressure or temperature. DFT can also misrank two forms, as r²SCAN puts rutile above anatase, and hcp Co above bcc.", "The ground state's two gaps alone don't show whether spin–orbit coupling has inverted the bands.", "With spin–orbit coupling a gap in r²SCAN+rVV10 is usually too narrow, unless the bands are inverted, so it needn't be nearer the real one than the gap without."], "caution": "Some of these results are doubtful; see the notes after them.", "structure": {"cell": {"a": 6.154}, "sites": [["Cs", "1a", 0, 0, 0], ["Sn", "1b", 0.5, 0.5, 0.5], ["I", "3c", 0, 0.5, 0.5]], "relaxed_in": "r²SCAN+rVV10", "starting_structure": "a measured one from the Crystallography Open Database"}, "values": {"refractive_index_at_589_nm": null, "onset_of_direct_absorption_at_1_per_μm_eV": null}, "ground_state": {"method": "r²SCAN+rVV10", "program": "dft", "energy_above_hull_meV_per_atom": 27, "magnetic_order": "none"}, "notes_on_the_results": {"notes": ["Since the spectrum couldn't be moved to HSE06's gap, none of the figures in these notes is given as a value.", "The coupling has inverted r²SCAN's bands, as their symmetry shows, so the gap has closed and opened again. A shift would move such a gap the wrong way. So the spectrum isn't moved to HSE06's gap. r²SCAN's least direct gap is 0.09 eV with the coupling and 0.29 without, and its band gap 0.09 and 0.29.", "Averaged over polarisations, absorption reaches 1 per μm (10⁴ cm⁻¹) at 0.30 eV, which is 0.21 eV above the band gap of 0.09 eV, and 10 per μm at 1.27 eV. At 589 nm (2.10 eV) it is 27 per μm.", "Up to 7 eV, the mean ε₂, smoothed by 0.1 eV, has a peak of 7.1 at 2.7 eV.", "With the ions held, the mean permittivity is 14.67 in the static limit, for a long-wave index of 3.83. At 589 nm the refractive index is 2.52. That photon's energy lies above the direct gap, so the index there is the real part of a complex one, and can change fast with the wavelength. The index doesn't rise from 656 nm to 486, where it is 2.80 and 2.38, so it has no Abbe number.", "Sunlight (AM1.5G) offers 69.0 mA/cm² above the band gap of 0.09 eV, of which a film 500 nm thick on a mirror, with no reflection at its front, absorbs 67.2. With only the radiative loss of a perfect absorber with that gap, the film's efficiency would be 0.1%.", "Without the coupling, by the same functional and shift, absorption would reach 1 per μm at 0.45 eV, which is 0.16 eV above its band gap of 0.29 eV; at 589 nm the absorption would be 27 per μm and the index 2.69; the film's efficiency would be 4.6%.", "With the coupling the unshifted direct gap is under 0.15 eV. In this sum one k-point at so narrow a gap stands for its whole cell of the mesh, or is missed, so the absorption near the edge and the permittivity can be out several times over.", "The remaining notes are on the crystal's structure and ground state.", "The crystal lies 27 meV per atom above another structure of this formula, a measured one (COD 4117956) in space group Pnma.", "In r²SCAN+rVV10, a gap as narrow as this crystal's is often half the real one, or less."], "on_the_method": {"known_error": "Our tests don't cover a spectrum that fails its checks."}}, "run_times": {"this_property": ["r²SCAN single point, 2 runs (5 atoms): 6 s (54 k-points) and 9 s (256 k-points) on 4 vCPUs (AMD EPYC).", "r²SCAN single point with band energies, 3 runs (5 atoms, 5×5×5 k-mesh): from 5 s (bands at 11 k-points) to 10 s (bands at 36 k-points) on 4 vCPUs (AMD EPYC), summing to 21 s.", "HSE06 single point with band energies, 2 runs (5 atoms, 54 k-points): 11 s (bands at 1 k-point) and 14 s (bands at 2 k-points) on 16 vCPUs (AMD EPYC).", "r²SCAN+SOC single point with band energies (5 atoms, 54 k-points, with a search for the band edges over many further k-points): 4 s on 16 vCPUs (AMD EPYC).", "r²SCAN+SOC ground state and band symmetries (5 atoms, 4×4×4 k-mesh): 19 s on 16 vCPUs (AMD EPYC).", "r²SCAN+SOC single point with independent-particle optics (5 atoms, 128 k-points, 16,000-point k-mesh for the optics, 152 bands): 3.8 min on 16 vCPUs (AMD EPYC).", "r²SCAN single point with independent-particle optics (5 atoms, 128 k-points, 16,000-point k-mesh for the optics, 76 bands): 43 s on 16 vCPUs (AMD EPYC).", "r²SCAN single point with independent-particle optics (5 atoms, 128 k-points, 76 bands, k·p interpolation between the k-points): 37 s on 4 vCPUs (AMD EPYC).", "Together these used 89 vCPU-minutes."]}}